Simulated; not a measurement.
{"formula": "CaEuTi2N4", "space_group": "Pmm2", "property": "magnetic ground state among collinear orders", "method": {"name": "r²SCAN", "program": "dft", "known_error": "On compounds whose moments are Eu's in our tests, it told rightly whether a magnet has a net moment or is an antiferromagnet in 40 of 65, gave a net moment to 25 of the 51 antiferromagnets, and gave moments to all 6 that have no magnetic order. Its competing phases and elements may have used any of our builds. Put on one zero, their energies agreed within 0.13 meV per atom in nine of ten, but about one magnetic run in fifty ended in another state."}, "notes": ["The moments are spins alone, and a site's is that within a sphere whose radius is about 0.4 of its atom's shortest bond.", "A label such as Ti1 counts that element's sites, in the structure's order.", "The polarisation is averaged over about 0.1 eV.", "r²SCAN can make the volume of a compound of divalent Eu 5% too small.", "r²SCAN can choose the wrong magnetic order in a metal."], "caution": "Some of these results are doubtful; see the notes after them.", "structure": {"cell": {"a": 3.659, "b": 3.946, "c": 7.539}, "sites": [["Ca", "1a", 0, 0, 0], ["Eu", "1d", 0.5, 0.5, 0.3103], ["Ti", "1a", 0, 0, 0.5666], ["Ti", "1d", 0.5, 0.5, 0.7445], ["N", "1a", 0, 0, 0.3196], ["N", "1b", 0, 0.5, 0.6278], ["N", "1c", 0.5, 0, 0.6813], ["N", "1d", 0.5, 0.5, 0.9893]], "relaxed_in": "r²SCAN", "starting_structure": "a calculated one from the Open Quantum Materials Database"}, "values": {"magnetic_order": "ferromagnetic", "kind_of_order_is_decided_in_this_method": false, "net_moment_μB_per_formula_unit": 6.89, "magnetisation_T": 0.74, "site_moments_μB": {"Eu": 6.55, "Ti1": 0.04, "N1": -0.07, "N4": -0.03}, "spin_polarisation_at_fermi_level_percent": 82, "list_of_orders": [{"order": "parallel spins", "energy_meV_per_magnetic_atom": 0}, {"order": "spins opposed in none of the Eu–Eu pairs at 3.66 Å, none at 3.95 Å, none at 5.38 Å and all at 7.54 Å", "energy_meV_per_magnetic_atom": 2.1}, {"order": "spins opposed in none of the Eu–Eu pairs at 3.66 Å, all at 3.95 Å, all at 5.38 Å and all at 7.54 Å", "energy_meV_per_magnetic_atom": 11.9}, {"order": "spins opposed in all of the Eu–Eu pairs at 3.66 Å, all at 3.95 Å, none at 5.38 Å and none at 7.54 Å", "energy_meV_per_magnetic_atom": 20}]}, "ground_state": {"method": "r²SCAN", "program": "dft", "energy_above_hull_meV_per_atom": 3}, "notes_on_the_results": {"notes": ["By their coarse meshes of k-points, the list's energies can be several meV off.", "The crystal's relaxation began in space group P4mm with 8 atoms in the primitive cell, and didn't keep that symmetry.", "The magnetic order is undecided, since the lowest states are too close to rank with confidence. One of them has opposed spins and no net moment, and the values are for another. The pairs that N bridges at over 140° are Eu–N–Eu at 5.38 Å (177°).", "This is the lowest state found from 16 collinear starts. The list's distances and energies, per Eu, are from rougher runs with fewer k-points, on one structure close to the final one. With the two compared states relaxed and with the full k-points, the best other state lies 2.0 meV per Eu higher. The list leaves out further states, from +24 up.", "The starting structure's symmetry leaves electrons in a partly filled degenerate level, so strains that split it were tried too, and led to this state.", "Parallel spins gain 10.1 meV per Eu on leaving the crystal's symmetry, under which the electrons share a degenerate level's orbitals equally. That comes from filling some of those orbitals rather than others, together with the distortion, and mostly from the filling if the atoms hardly move.", "r²SCAN puts europium's filled 4f states too high, which often closes a gap, and then makes its magnetic order and spin polarisation unreliable. In that functional the crystal's electrons nearly fill whole bands, so the real one may well be a semiconductor."]}}